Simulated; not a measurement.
{"formula": "Na2MgMnCl6", "space_group": "R3", "property": "band gap", "method": {"name": "HSE06, without phonons or spin–orbit coupling", "program": "dft"}, "notes": ["Whether the gap is direct is judged in the zone of the magnetic cell, which is twice as large as the crystal's primitive cell and folds its bands.", "Excitations within a partly filled d shell can absorb light far below this gap.", "The remaining notes are on the crystal's structure and ground state.", "r²SCAN+U can choose the wrong magnetic order, or give one to a crystal that really has none."], "structure": {"cell": {"a": 6.693, "c": 17.497}, "sites": [["Na", "3a", 0, 0, 0], ["Na", "3a", 0, 0, 0.499], ["Mg", "3a", 0, 0, 0.7045], ["Mn", "3a", 0, 0, 0.2051], ["Cl", "9b", 0.0547, 0.7159, 0.7803], ["Cl", "9b", 0.0571, 0.3445, 0.2814]], "relaxed_in": "r²SCAN+U (U = 1.7 eV on Mn)", "starting_structure": "a calculated one from the Alexandria database"}, "values": {"band_gap_eV": 5.67, "gap_type": "direct", "least_direct_gap_eV": 5.67, "sizes_of_the_largest_moments_within_atomic_spheres_μB": {"Mn": 4.5}}, "ground_state": {"method": "r²SCAN+U", "program": "dft", "energy_above_hull_meV_per_atom": 27, "band_gap_eV": 4.96, "magnetic_order": "antiferromagnetic"}, "notes_on_the_results": {"on_the_method": {"known_error": "We have no test on such salts of divalent manganese, and in our tests on ten ionic halides without moments, to which it gave 4 to 6 eV, HSE06 was 1.1 to 2.6 eV narrower than the measured band gap."}}, "run_times": {"this_property": ["HSE06 single point with band energies (20 atoms, 16 k-points, bands at 3 k-points, spin-polarised): 81 s on 16 vCPUs (Intel Xeon)."]}}